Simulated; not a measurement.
{"formula": "Sc5Al2Sb", "space_group": "I4/mcm", "property": "plasma frequency and Fermi velocity", "method": {"name": "r²SCAN", "program": "The DFT code and BoltzTraP2 26.3.1", "known_error": "In our tests on 28 metals, its plasma frequencies missed the measured ones by 13% in the median and were mostly too high, most of all in the magnets Fe and FeSn, at 1.7 and 2.6 times the measured."}, "notes": ["BoltzTraP2 interpolated the bands from 990 irreducible k-points. The sums over the Fermi surface are at 300 K, without spin–orbit coupling. The plasma frequency is Drude's, unscreened. All electrons are taken to have one mean free path λ, which isn't calculated. Correlations that make electrons heavier are left out."], "structure": {"cell": {"a": 7.656, "c": 11.921}, "sites": [["Sc", "4c", 0, 0, 0], ["Sc", "16l", 0.1565, 0.6565, 0.1482], ["Al", "8h", 0.3617, 0.8617, 0], ["Sb", "4a", 0, 0, 0.25]], "relaxed_in": "r²SCAN", "starting_structure": "a calculated one from the Alexandria database"}, "values": {"plasma_frequency_eV": 1.92, "rms_fermi_velocity_1e5_m_per_s": 2.09, "resistivity_times_mean_free_path_1e-16_ohm_m2": 30.3, "lowest_plasma_frequency_eV": 1.89, "highest_plasma_frequency_eV": 1.94, "resistivity_times_mean_free_path_along_best_axis_1e-16_ohm_m2": 29.9, "resistivity_times_mean_free_path_along_worst_axis_1e-16_ohm_m2": 31.2}, "ground_state": {"method": "r²SCAN", "program": "dft", "energy_above_hull_meV_per_atom": 35, "magnetic_order": "none"}, "notes_on_the_results": {"notes": ["The plasma frequency is 1.94 eV in the ab plane and 1.89 along c, with a root mean square of 1.92. On their own k-mesh, these sums have 0.70 states per eV and atom at the Fermi level.", "The resistivity times λ is 29.9 × 10⁻¹⁶ Ω m² in the ab plane and 31.2 along c, with a harmonic mean of 30.3."]}, "run_times": {"this_property": ["r²SCAN single point with band energies, 9 runs (16 atoms, 5×5×5 k-mesh): from 7 s (bands at 27 k-points) to 46 s (bands at 990 k-points) on 16 vCPUs (AMD EPYC), summing to 3.3 min.", "BoltzTraP2, band interpolation and Boltzmann transport, 5 runs (16 atoms, 10 bands): from 5 s (27 irreducible k-points) to 13 s (990 irreducible k-points) on 4 vCPUs (AMD EPYC), summing to 37 s.", "Together these used 55 vCPU-minutes."]}}